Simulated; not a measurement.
{"fragment": "CH3", "formula": "CH3", "covered_by": "(EtCp)*, 3 in the cell, or 1.7 a nm²", "abbreviations": {"EtCp": "ethylcyclopentadienyl, C7H9"}, "face": "Rh(211)", "about": "Part of a network of reactions for the thermal atomic layer deposition of Rh on itself. The slab was cut from the crystal at rev-vdW-DF2's lattice (a = 3.811 Å), and is 8.4 Å thick, with its lowest 50% of atoms held. It has (111) terraces three atoms wide, between (100) steps. In rev-vdW-DF2's tests of this slab with Cl, CO and an adatom, a finer k-mesh than the energies' moved an energy of adsorption by up to 0.02 eV (1.3%), a wider cell (where the site was the same) by 0.006 eV (0.4%), and more held layers by 0.03 eV (1.7%), where the percentages are of those energies' mean size. The clean slab has no moment in rev-vdW-DF2, but r²SCAN+rVV10 has a magnetic state that is 2 meV an atom lower, which isn't used.", "method": "Plane-wave PAW DFT in our DFT code. rev-vdW-DF2 made the structures and vibrations, from starts that learned potentials proposed, and r²SCAN+rVV10, optB88-vdW and RPBE are single points on those structures. optB88-vdW is close kin to rev-vdW-DF2, so their agreement shows little. RPBE has no dispersion, so it binds large fragments too weakly, to the slab and to each other. A star marks what is adsorbed. Energies are electronic, with no zero-point energy unless they say so. PET-MAD ran with D3 dispersion. The slab is Rh120, with its lowest 60 atoms held, in a cell of 1.78 nm² by 25 Å, with a dipole correction. Its k-mesh is 2×2 shifted for structures and 2×2 shifted for energies, which are extrapolated from a Gaussian smearing of 0.2 eV. Each energy had a search for lower electronic states. rev-vdW-DF2's also tested for a magnet, and the other methods have spin only where it found one. In a bond or a structure the slab's atoms are marked (s) and the layer's (l), and z is from the slab's highest atom under the layer alone. Atoms count as bonded within 1.22 times the sum of their covalent radii plus 0.1 Å, and hollows of different stacking aren't told apart. Wavenumbers are with the slab held still, so by the reduced mass the stretch of a bond to one of its atoms is too low, by up to about half where that atom is much the lighter. The layer is held still too, so the stretch of a heavy atom's bond to one of its light atoms can be several times too low. The layer's copies are spectators, and whatever the equation names is added to them. Every structure has that same count, which stay whole on the slab but are arranged anew, and its energy is taken against the layer alone, as its own search arranged it, which needn't be the lowest way. What is added can squeeze the spectators into the rest of a small cell, which can cost more than on a wide face at this coverage. Only a metal atom that is added, bare or in a complex, may bond to spectators, and not if one of its ligands is their like. Any other bond to one counts as another species, and so as another step. Whether such a layer would form, or last at a process's temperature, isn't tested here.", "the_layer_alone_in_rev-vdW-DF2": {"copies_by_their_bonds": {"C to 1 Rh (×5)": 3}}, "known_errors": ["Against 9 binding energies of H, O and small molecules on Ru, Rh and Ir, derived from measurements, the mean absolute error was 0.33 eV (29% of the mean size) in rev-vdW-DF2, 0.49 (43%) in r²SCAN+rVV10, 0.33 (29%) in optB88-vdW and 0.29 (25%) in RPBE. In rev-vdW-DF2, all of them were too strong. RPBE's error is mostly that of NH₃ and two alkanes, which it binds too weakly or not at all. In rev-vdW-DF2, 7 differences between them of over 0.2 eV (0.61 on average) were 25% off, and 100% had the right sign. So rev-vdW-DF2 missed our pass mark (0.2 eV and 25%, with differences under 50% off and 85% right in sign). Trends between faces are barely tested. No measured case had a halogen, a precursor or a large ligand, or was on Mo or a compound.", "That check is of clean faces. Among spectators only two values were checked, water's binding among O on Ru and CO's barrier to burning among O on Rh (with 0.44 of a layer, against the measured 0.5), and the mean absolute error was 0.18 eV (20% of the mean size) in rev-vdW-DF2, 0.33 (37%) in r²SCAN+rVV10, 0.18 (21%) in optB88-vdW and 0.27 (30%) in RPBE. These are too few for a pass.", "A lower arrangement may exist. A fragment that is no step's reactant has seldom had such a start.", "Of 161 random states and tops on covered faces, a search twice as long from another seed found one lower by over 0.1 eV for 29 (18%), by 1.12 eV at most, and only a higher one for 25. It found one for 1 of the 2 that had none.", "In 14 random cases with no spin in the narrower cells, VASP's r²SCAN+rVV10 gave the saddles' heights over their two ends within 0.008 eV of this program's on average (1.0% of their mean size), and 0.04 eV at worst."], "search": "The learned potential PET-MAD relaxed 66 starts, and then 32 changes to the lowest. Some were set aside, as a spectator broke up (13 starts); it bonded to a spectator (4 starts). Another learned potential relaxed the lowest again. DFT relaxed 4 of the proposed structures.", "reaction": "CH3(g) → CH3*", "its_energy_eV": {"covered": {"rev-vdW-DF2": -2.39, "r²SCAN+rVV10": -2.37, "optB88-vdW": -2.32, "RPBE": -1.83, "range": "0.56 eV, 25% of their mean size (0.07 eV without RPBE)", "signs": "agree"}, "clean": {"rev-vdW-DF2": -2.43, "r²SCAN+rVV10": -2.4, "optB88-vdW": -2.35, "RPBE": -1.88}}, "rise_from_the_clean_face_eV": {"rev-vdW-DF2": 0.03, "r²SCAN+rVV10": 0.03, "optB88-vdW": 0.02, "RPBE": 0.05, "range": "0.03 eV, of values near zero (0.01 eV without RPBE)", "signs": "too near zero to tell"}, "in_rev-vdW-DF2": {"bonded": "C to 2 Rh; H to 1 Rh", "bonded_on_the_clean_face": "C to 2 Rh; H to 1 Rh", "bonds_to_the_slab_Å": {"C1–Rh(s)": [2.1, 2.3], "H4–Rh(s)": [1.93]}, "own_bonds_Å": {"C1–H2": 1.1, "C1–H3": 1.1, "C1–H4": 1.15}, "bader_charge_e": -0.22, "bader_charges_e": {"C1": -0.26, "H2": 0.03, "H3": 0.02, "H4": -0.01}, "work_function_eV": {"the_layer_alone": 3.95, "with_it": 3.9}, "wavenumbers_cm-1": "84 192 232 425 591 651 1216 1254 1389 2414 2923 3001", "to_the_nearest_spectators_Å": ["H3–H(l) 3.02", "H4–H(l) 3.59", "H2–H(l) 4.27"], "structure_Å": "C1 0.00 0.00 1.69; H2 0.95 0.45 2.00; H3 -0.82 0.25 2.38; H4 0.13 -1.13 1.85; Rh(s) -0.60 1.05 -0.03; Rh(s) -0.03 -1.53 -0.03; H(l) -2.64 2.64 2.04; H(l) 3.62 -2.00 1.81; H(l) 1.99 4.57 1.60"}, "notes": ["Some of the clean face's values are from a cell of another width."], "run_times": ["a search for a fragment's layers with the learned potential PET-MAD (280 atoms): 9,642 s on 16 vCPUs (AMD EPYC).", "anneals by molecular dynamics, and relaxations with a learned potential, and not DFT (168 atoms): 119 s on one shared H100.", "relaxations with a learned potential, and not DFT, 2 runs (168 to 172 atoms): 2 s each on one shared H100.", "rev-vdW-DF2 relaxation of a slab in our DFT code, 8 runs (168 to 172 atoms): 383 to 844 s each on 16 vCPUs (AMD EPYC).", "rev-vdW-DF2 single point on a slab in our DFT code, with a search for lower electronic states, 4 runs (168 to 172 atoms): 90 to 859 s each on 16 vCPUs (AMD EPYC).", "a search for a fragment's poses with the learned potential PET-MAD (124 atoms): 188 s on 16 vCPUs (Intel Xeon).", "a search for a fragment's poses among spectators with the learned potential PET-MAD (172 atoms): 702 s on 16 vCPUs (Intel Xeon).", "r²SCAN+rVV10 single point on a slab in our DFT code, with a search for lower electronic states, 2 runs (168 to 172 atoms): 287 to 410 s each on 16 vCPUs (AMD EPYC, Intel Xeon).", "optB88-vdW single point on a slab in our DFT code, with a search for lower electronic states, 2 runs (168 to 172 atoms): 89 to 128 s each on 16 vCPUs (AMD EPYC, Intel Xeon).", "RPBE single point on a slab in our DFT code, with a search for lower electronic states, 2 runs (168 to 172 atoms): 101 to 163 s each on 16 vCPUs (AMD EPYC, Intel Xeon).", "rev-vdW-DF2 force constants of an adsorbate by finite differences in our DFT code (172 atoms): 1,114 s on 16 vCPUs (AMD EPYC)."]}